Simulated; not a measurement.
{"formula": "CaAu", "space_group": "Cmcm", "property": "electron–phonon coupling and superconductivity", "method": {"name": "Harmonic phonons and their coupling to the electrons by linear response in PBEsol, with spin–orbit coupling, and then the isotropic Eliashberg equations, with an assumed μ* of 0.13, the conventional value (arXiv:cond-mat/9604124), which we take at the phonons' root mean square energy", "program": "dft", "known_error": "In our tests on 11 heavy superconductors it gave 0.4 to 3.4 times the measured transition temperatures, and typically 0.8 times."}, "notes": ["The mesh of phonons stands for a supercell 12 Å wide. The electrons' smearing of 0.4 eV, with which the phonons were calculated, can hide a weak charge-density wave. For the sums over the Fermi surface, the phonons and their coupling were interpolated onto a much denser mesh.", "A transition temperature of zero means that none was found down to 0.1 K.", "It's in PBEsol since the DFT code's linear response in r²SCAN doesn't take spin–orbit coupling."], "caution": "Some of these results are doubtful; see the notes after them.", "values": {"electron_phonon_coupling_lambda": 0.36, "lambda_by_the_element_that_moves": {"Ca": 0.13, "Au": 0.23}, "three_lowest_branches_share_of_lambda_percent": 39, "most_strongly_coupled_share_of_the_zone_that_gives_half_of_lambda_percent": 38, "superconducting_temperature_K": 0.0, "superconducting_temperature_at_other_mu_star_K": {"0.10": 0.2, "0.16": 0}, "superconducting_temperature_anisotropic_K": 0.0, "sommerfeld_coefficient_with_phonon_enhancement_mJ_per_K2_per_mol_of_formula_units": 5.0, "states_of_both_spins_at_fermi_level_per_eV_per_atom": 0.78, "plasma_energy_eV": 4.7, "root_mean_square_fermi_speed_1e6_m_per_s": 0.51, "coupling_weighted_logarithmic_mean_phonon_energy_meV": 9.6, "coupling_weighted_root_mean_square_phonon_energy_meV": 13, "lambda_times_mean_square_phonon_energy_meV2": 64, "phonon_energy_below_which_half_of_lambda_lies_meV": 9.5, "highest_phonon_energy_meV": 24}, "structure": {"cell": {"a": 3.99, "b": 11.037, "c": 4.58}, "sites": [["Ca", "4c", 0, 0.14, 0.25], ["Au", "4c", 0, 0.4197, 0.25]], "relaxed_in": "r²SCAN", "starting_structure": "a calculated one from the Materials Project"}, "ground_state": {"method": "r²SCAN", "program": "dft", "energy_above_hull_meV_per_atom": 0, "magnetic_order": "none"}, "notes_on_the_results": {"notes": ["The values aren't for the structure given, but for the one to which it relaxes again in PBEsol without spin–orbit coupling, where its volume is 2.9% smaller.", "The density of states is averaged over much less than 0.1 eV, and a mean over that range differs from it.", "With an eighth of the points on the mesh for the Fermi surface, λ comes out 1% lower. The full mesh's density of states is within 3% of the converged one. The phonons' own mesh wasn't refined. The phonons were calculated directly at none of the wavevectors that would double the primitive cell, so an instability there could be missed.", "The Fermi level lies on a narrow peak, where the density of states is 39% above its mean over about 0.2 eV either way. The smeared phonons don't feel that peak, and scattering would wash it out, so λ may be too high."]}, "run_times": {"this_property": ["PBEsol single point (4 atoms, 100 k-points): 5 s on 4 vCPUs (AMD EPYC).", "PBEsol relaxation (4 atoms, 420 k-points, 6 steps): 14 s on 4 vCPUs (AMD EPYC).", "PBEsol relaxation (4 atoms, 2,160 k-points, 6 steps): 16 s on 16 vCPUs (AMD EPYC).", "PBEsol+SOC DFPT electron–phonon coupling with its ground state, Boltzmann resistivity and Eliashberg equations (4 atoms, 9×9×9 k-mesh, 3×3×3 q-mesh, 22×22×22 fine k- and q-mesh): 74 min on 60 vCPUs (Intel Xeon).", "Together these used 75 vCPU-hours."]}}